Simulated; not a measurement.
{"formula": "Cu3VSe4", "space_group": "P-43m", "property": "point defect", "of": {"defect": "Mg on Cu's site"}, "method": {"name": "HSE06 supercell at one k-point, with the atoms held where r²SCAN left them after a search in PBEsol, and corrected for its size", "program": "VASP 6.6.1, with our DFT code for the band gap and the permittivities, and pydefect 0.10.1 for the correction", "known_error": "Twenty donors' levels were 0.13 eV from measured ones on average, but the eight deeper than 0.1 eV were 0.3 off and the worst 1.2."}, "notes": ["Charges from +1 to −1 were calculated, in a supercell of 48 atoms whose images lie 9.7 Å apart. There, at one mean-value k-point, away from Γ, VASP relaxed eight defect structures with PBEsol, and then, with r²SCAN, the best at each charge that the defect held. A relaxation stops, often at its first step in the second functional, once it is predicted to gain under 4 meV more in the first or 8 meV in the second, and that gain is counted. One that runs out of steps may have up to 50 meV left. The size correction (after Kumagai and Oba) uses a static permittivity of 8.1.", "The remaining notes are on the crystal's structure and ground state.", "r²SCAN puts Cu's and Ag's filled d levels too high, so such a compound's gap is typically 0.6 to 1.1 eV too narrow, and can close."], "caution": "Some of these results are doubtful; see the notes after them.", "structure": {"cell": {"a": 5.582}, "sites": [["Cu", "3c", 0, 0.5, 0.5], ["V", "1b", 0.5, 0.5, 0.5], ["Se", "4e", 0.2573, 0.2573, 0.2573]], "relaxed_in": "r²SCAN", "starting_structure": "a calculated one from the Materials Project"}, "values": {"stable_charges": null, "transition_levels": null}, "ground_state": {"method": "r²SCAN", "program": "our DFT code", "energy_above_hull_meV_per_atom": 0, "magnetic_order": "none"}, "notes_on_the_results": {"notes": ["VASP then ran HSE06 on three of the defect's structures and on the perfect cell, with the atoms held. Those are the states that were stable in r²SCAN or might become so, and the hybrid hasn't tested any other charge. The valence-band top is the perfect cell's highest level, moved by r²SCAN's step from its k-point to the true top, and the gap of 1.7 eV is HSE06's by our DFT code.", "Its levels in HSE06 aren't settled, since not every run finished soundly.", "Counting from the valence-band top, the study from r²SCAN's energies, in the same gap, has (+1/0) at 0.78 eV.", "These further numbers aren't settled. By HSE06's own states, at +1 and 0, (+1/0) lies 0.49 eV above the valence-band top."]}, "run_times": {"this_property": ["Our DFT code, r²SCAN single point (8 atoms, 54 k-points): 7 s on 4 vCPUs (AMD EPYC).", "Our DFT code, HSE06 single point with band energies (8 atoms, 5×5×5 k-mesh, bands at 4 k-points): 63 s on 16 vCPUs (AMD EPYC).", "Our DFT code, r²SCAN single point with band energies (8 atoms, 108 k-points, bands at 4 k-points): 13 s on 4 vCPUs (Intel Xeon).", "Our DFT code, r²SCAN DFPT Γ-point phonons, permittivity and Born charges with their ground state (8 atoms, 128 k-points, further k-points of its own for the field's response): 59 s on 4 vCPUs (AMD EPYC 9R45).", "pydefect, finite-size charge corrections, 9 runs: 1 to 4 s each on 4 vCPUs, summing to 23 s.", "Its runs, timed or not, include those on the perfect crystal, and the semilocal search for the defect's structures."]}}